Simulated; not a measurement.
{"formula": "Nb4Ni2N", "space_group": "Fd-3m", "property": "dilute substitutional solute", "of": {"solute": "O", "on_the_site_of": "N"}, "method": {"name": "r²SCAN supercell, relaxed in a fixed cell and corrected for its strain", "program": "dft", "known_error": "In pure non-magnetic metals, plain r²SCAN missed 22 measured heats of solution by 0.13 eV on average and up to 0.5, 32 changes of volume by 0.6 Å³ and up to 3.8, with transition metals' the worst, and 18 bindings with a vacancy by 0.07 eV and up to 0.2, and all three heats at saturation were 0.3 to 0.7 eV too high; no compound was checked."}, "notes": ["One atom of O took the place of one of N in a supercell of 56 atoms that repeats every 8.2 Å, and the atoms were relaxed in the fixed cell."], "structure": {"origin_choice": 2, "cell": {"a": 11.586}, "sites": [["Nb", "16c", 0, 0, 0], ["Nb", "48f", 0.4423, 0.125, 0.125], ["Ni", "32e", 0.2042, 0.2042, 0.2042], ["N", "16d", 0.5, 0.5, 0.5]], "relaxed_in": "r²SCAN", "starting_structure": "a calculated one from the Materials Cloud three-dimensional crystals database, as copied in the data set Massive Atomic Diversity"}, "values": {"replaces": "N", "heat_of_solution_from_its_element_eV": -4.57, "chemical_potential_of_the_replaced_atom_for_that_heat_from_its_element_eV": -3.5, "heat_of_solution_at_saturation_eV": -0.2, "change_of_volume_Å3_per_solute_atom": -0.1}, "ground_state": {"method": "r²SCAN", "program": "dft", "energy_above_hull_meV_per_atom": 0, "magnetic_order": "none"}, "notes_on_the_results": {"notes": ["Its heat of solution on N is −4.57 eV, counted from O₂ molecules, so dissolving it gives off heat. That is for the growth of the host that favours the solute most, with a chemical potential, counted from the element at 0 K, of −3.50 eV for N, in equilibrium with solid Nb₂Ni (structure by analogy). At saturation the heat on N is −0.20 eV, with chemical potentials, counted from the elements at 0 K, of −4.37 eV for O and −3.50 eV for N, in equilibrium with solid Nb₇Ni₆ from the Materials Project, solid Nb₂Ni (structure by analogy) and solid NbO from the Materials Project. That heat depends on how stable solid Nb₂Ni really is, for which only a predicted structure was used. With little or no cost even then, it may dissolve far beyond the dilute limit, or form a compound that isn't listed. The other elements' sites weren't calculated, and may be cheaper.", "Relaxing moves the nearest atoms: 6 Nb by 0.03 Å outwards. The O stays on the site, and as nearest neighbours has 6 Nb at 2.18 Å. By the cell's stress and the host's bulk modulus, each atom of O would hardly change the crystal's volume, by −0.1 Å³. This state has no moments, and no run started with one on the solute.", "No site between the atoms was calculated. The cell was relaxed again after the O had been pushed 0.3 Å off its place, so that no symmetry could hold it. That gained no more than 0.02 eV. A lower form may still have been missed. Zero-point motion and the entropy of vibrations are left out."]}, "run_times": {"this_property": ["Choice of a supercell: 2 s on 16 vCPUs (Intel Xeon).", "r²SCAN single point, 5 runs: from 55 s (56 atoms, 25 k-points, spin-polarised) to 3.8 min (28 atoms, 392 k-points) on 16 vCPUs, summing to 12 min.", "r²SCAN relaxation in a fixed cell, 3 runs (56 atoms, 25 k-points): from 24 s (4 steps) to 55 s (5 steps) on 16 vCPUs, summing to 2.0 min.", "Together these used 3.8 vCPU-hours.", "Its runs, timed or not, include those on the perfect crystal, but not any shared ones behind its elements' energies and its competing phases."]}}